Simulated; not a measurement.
{"formula": "AgMgVO4", "space_group": "Pnma", "property": "point defect", "of": {"defect": "Si on V's site"}, "method": {"name": "r²SCAN supercell at one k-point, searched from several starting structures in PBEsol, relaxed in VASP, given its energies by single points in our DFT code, corrected for its size, and set against HSE06's band edges", "program": "VASP 6.6.1 for the supercells' structures, with our DFT code for their energies, our DFT code for the band edges and the permittivity, and pydefect 0.10.1 for the correction", "known_error": "Twenty-four acceptors' levels were 0.26 eV from measured ones on average, and mostly too deep, and localised holes were up to 0.8 eV too deep; formation energies were 0.5 eV off for Schottky and Frenkel pairs, nearly all in halides, and a like calculation of neutral oxygen vacancies was 0.8 eV off. All those tests but the oxygen vacancies' had VASP's energies for the supercells, and not our DFT code's. The cells weren't relaxed again in our DFT code, which would usually change the energies only slightly. A capture's relaxation and emission peak are more sensitive to that."}, "notes": ["Charges from +1 to −1 were calculated, in a supercell of 112 atoms whose images lie 11.6 Å apart. There, at one mean-value k-point, away from Γ, VASP relaxed nine defect structures with PBEsol, and then, with r²SCAN, the best at each charge that the defect held. A relaxation stops, often at its first step in the second functional, once it is predicted to gain under 4 meV more in the first or 8 meV in the second, and that gain is counted. One that runs out of steps may have up to 50 meV left. The size correction (after Kumagai and Oba) uses a static permittivity of 13 to 30 by axis.", "The remaining notes are on the crystal's structure and ground state.", "r²SCAN puts Cu's and Ag's filled d levels too high, so such a compound's gap is typically 0.8 to 1.5 eV too narrow, and can close."], "caution": "Some of these results are doubtful; see the notes after them.", "values": {"host_band_gap_eV": 3.82, "stable_charges": [0, -1], "further_charges_may_be_stable": true, "transition_levels": [{"charges": "0/-1", "above_valence_band_eV": 1.05, "below_conduction_band_eV": 2.76, "kind": "hole localised at the defect"}], "formation_energy_with_fermi_level_at_valence_band_top_eV": {"+1": null, "0": 1.25, "-1": 2.3}, "formation_energy_with_fermi_level_in_mid_gap_eV": 0.39, "growth_for_these_energies": {"chemical_potentials_from_elements_at_0_K_eV": {"Si": -7.58, "V": -7.15}, "in_equilibrium_with": ["the phases into which the crystal would decompose, in its place", "elemental Ag", "solid Ag₃VO₄ from the Materials Project", "solid Mg₃V₂O₈ from the Materials Project", "solid SiO₂ from the Materials Project", "solid Mg₂V₂O₇ from the Materials Project"]}, "unpaired_electrons": {"0": 1, "-1": 0}, "capture_of_a_carrier": {"charge_before": 0, "captures": "electron", "zero_phonon_line_eV": 2.76, "relaxation_energy_eV": 0.72, "mean_phonon_energy_meV": 64, "huang_rhys_factor": 11.3, "classical_barrier_to_nonradiative_capture_eV": 1.46, "emission_peak_if_radiative_eV": 2.05, "emission_width_at_300_K_eV": 0.55}}, "structure": {"cell": {"a": 9.408, "b": 6.705, "c": 5.315}, "sites": [["Ag", "4c", 0.1507, 0.25, 0.4973], ["Mg", "4a", 0, 0, 0], ["V", "4c", 0.3218, 0.25, 0.023], ["O", "4c", 0.1348, 0.25, 0.0584], ["O", "4c", 0.3841, 0.25, 0.7141], ["O", "8d", 0.1144, 0.5516, 0.6833]], "relaxed_in": "r²SCAN", "starting_structure": "a calculated one from the Materials Project"}, "ground_state": {"method": "r²SCAN", "program": "our DFT code", "energy_above_hull_meV_per_atom": 11, "magnetic_order": "none"}, "notes_on_the_results": {"notes": ["Aligned by the mean electrostatic potential, HSE06's valence-band top lies 0.80 eV below r²SCAN's, and its conduction-band bottom 0.44 eV above r²SCAN's, whose gap is 2.58 eV with the supercell's settings. Unless it is said below, a deep level stays put while those edges move, so its depth changes by that edge's shift.", "The formation energies and levels are from single points in our DFT code with r²SCAN, at the same k-point, on the structures that VASP relaxed: the perfect cell's and the defect's at charges of +1, 0 and −1, and also as the trapped hole distorts it. The elements' energies are our DFT code's too, as the chemical potentials are. The structures, the spins, the orbitals that decide which states count and the relaxation that follows a capture are VASP's. So are r²SCAN's own gap and band edges above, and the energy by which the perfect crystal traps a carrier, which therefore compares only roughly with the energies here.", "At the level (0/−1) the hole is localised on a single Ag (one with 4 O neighbours). Its energy is taken from the orbital that it empties, in the distorted cell with that orbital filled, since r²SCAN would spread it out, and moves with the valence-band top from r²SCAN to HSE06. It isn't known whether the defect can turn positive, since no starting structure put a second hole into the first one's distortion.", "At a charge of −1, it has 4 O at 1.63 to 1.68 Å, where V had 4 O at 1.69 to 1.77 Å. At a charge of 0 the defect has the localised hole. 59% of its orbital is on one Ag, with 15% on one O nearby. The Ag's 4 bonds to O, of 2.25 to 2.52 Å, change by between −0.21 and +0.09 Å. The Ag moves 0.22 Å relative to those neighbours.", "By these energies the crystal can't form from O₂ at 1000 K and 1 bar (−1.10 eV for O), so, of the growths that its competing phases allow, the one that needs the least of that gas is taken, whether or not it is the best. These energies put the crystal 11 meV per atom above its competing phases of other formulas, which is within the functional's error, so it is taken as level with them, which narrows the chemical potentials' range or fixes them.", "At a charge of 0 the defect can capture an electron from the conduction-band bottom, which frees 2.76 eV. The atoms then move, by 2.7 amu^½ Å in mass-weighted distance, and give 0.72 eV to phonons, so the emission peaks at 2.05 eV. Of that relaxation, 0.27 eV is the correction for the cell's size, mostly for the ions' polarisation beyond it. The motion and its forces are only those within the cell. By the forces that set off that motion, the phonons' mean energy is 64 meV, and so the Huang–Rhys factor is 11. That makes the band 0.50 eV wide at half its height in the cold, and 0.55 eV at 300 K. The two states' parabolas cross 1.5 eV up, which is the classical barrier to capture without light. Any error in HSE06's gap passes into these energies. Stiff modes rule the phonons' mean energy, so the Huang–Rhys factor is a lower bound. The electron is taken from its band's edge, though by this method it first traps itself in this crystal, by 0.63 eV, which would lower the zero-phonon line by as much. In our tests in GaN, this method's emission peaks were 0.15 to 0.9 eV too low.", "By this method a hole also traps itself in the perfect crystal, by 0.46 eV, so no more than the rest of its depth binds it to the defect.", "With the Fermi level less than 1.52 eV below the conduction-band bottom its energy is below zero, so it would form until it had pushed the Fermi level back.", "At a charge of +1, where it isn't stable, the last carriers may be the band's own, which only so small a cell holds near the defect. Only the nearest neighbours are listed, so longer bonds may be left out. In such a compound of V, HSE06's gap may be too wide as well as too narrow, and the levels' depths err with it. The edges' error also passes into the formation energies of charged states, and of those with a shallow or localised carrier.", "With two or more holes, this defect may have a lower structure than the search found, since two O atoms can then bond, and not every pair was tried. So the values that this is likeliest to change aren't given, and the others are for the structures that were found."]}, "run_times": {"this_property": ["Our DFT code, r²SCAN single point, 6 runs: from 16 s (28 atoms, 36 k-points) to 3.9 min (112 atoms, 1 k-point, spin-polarised, charged cell) on 4 vCPUs, summing to 16 min.", "Our DFT code, HSE06 single point with band energies (28 atoms, 32 k-points, bands at 3 k-points): 2.3 min on 16 vCPUs (AMD EPYC).", "Our DFT code, r²SCAN single point with band energies, 2 runs (28 atoms, 64 k-points): 22 s (bands at 4 k-points) and 71 s (bands at 14 k-points) on 4 vCPUs.", "Our DFT code, r²SCAN DFPT Γ-point phonons, permittivity and Born charges with their ground state (28 atoms, 48 k-points, further k-points of its own for the field's response): 2.2 min on 16 vCPUs (AMD EPYC).", "pydefect, finite-size charge corrections, 19 runs: 2 to 7 s each on 4 vCPUs (AMD EPYC), summing to 66 s.", "Its runs, timed or not, include those on the perfect crystal, and any on an element, but not those behind its hull of competing phases."]}}